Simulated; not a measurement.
{"formula": "Rb2CdUTe4", "space_group": "P2/m", "property": "plasma frequency and Fermi velocity", "method": {"name": "r²SCAN+rVV10", "program": "The DFT code and BoltzTraP2 26.3.1", "known_error": "In our tests on 28 metals, its plasma frequencies missed the measured ones by 13% in the median and were mostly too high, most of all in the magnets Fe and FeSn, at 1.7 and 2.6 times the measured."}, "notes": ["BoltzTraP2 interpolated the bands from 1464 irreducible k-points. The sums over the Fermi surface are at 300 K, without spin–orbit coupling. The plasma frequency is Drude's, unscreened. All electrons are taken to have one mean free path λ, which isn't calculated. Correlations that make electrons heavier are left out.", "In reality an actinide's 5f bands are much changed by spin–orbit coupling and by correlation, which are left out, so these figures are only a rough guide wherever those bands reach the Fermi level.", "These are the figures of the magnetic order that is given, and can change much with that order.", "The remaining notes are on the crystal's structure and ground state.", "A partly filled 5f shell has several states in r²SCAN, and a calculation can end in one that is up to 0.1 eV per atom above the lowest, with another gap and another ranking of the magnetic orders. In our tests, r²SCAN's volumes for metals with moments on uranium ran from 4% too small to 7% too large.", "DFT can miss strong correlation in the 5f bands of uranium, so the real states at the Fermi level may be quite different.", "r²SCAN+rVV10 can give a metal moments that are too large, or that the real one lacks, and can choose the wrong order."], "caution": "Some of these results are doubtful; see the notes after them.", "structure": {"cell": {"a": 7.786, "b": 4.482, "c": 8.865, "beta": 108.27}, "sites": [["Rb", "1a", 0, 0, 0], ["Rb", "1e", 0.5, 0.5, 0], ["Cd", "1f", 0, 0.5, 0.5], ["U", "1g", 0.5, 0, 0.5], ["Te", "2m", 0.2283, 0, 0.6901], ["Te", "2n", 0.2752, 0.5, 0.2926]], "relaxed_in": "r²SCAN+rVV10", "starting_structure": "a calculated one from the Alexandria database"}, "values": {"plasma_frequency_eV": 1.14, "rms_fermi_velocity_1e5_m_per_s": 2.53, "resistivity_times_mean_free_path_1e-16_ohm_m2": 127, "lowest_plasma_frequency_eV": 0.14, "highest_plasma_frequency_eV": 1.92, "resistivity_times_mean_free_path_along_best_axis_1e-16_ohm_m2": 51.2, "resistivity_times_mean_free_path_along_worst_axis_1e-16_ohm_m2": null, "spin_polarisation_of_current_percent": 100}, "ground_state": {"method": "r²SCAN+rVV10", "program": "dft", "energy_above_hull_meV_per_atom": 48, "magnetic_order": "ferromagnetic", "kind_of_order_is_decided_in_this_method": false}, "notes_on_the_results": {"notes": ["The plasma frequency is 1.92 eV along b, 0.44 at 6° from a and 0.14 at 6° from the normal to the ab plane, with a root mean square of 1.14.", "The resistivity times λ is 51.2 × 10⁻¹⁶ Ω m² along b, 284 at 5° from a and 2000 at 5° from the normal to the ab plane, with a harmonic mean of 127. A product of over 999 isn't given as a value, since it is only rough, and the k-mesh's noise can make it far too low.", "The mean plasma frequency is 1.14 eV for the majority spin and 0.00 eV for the minority spin, which add in squares. In these sums the two spins have 0.29 and 0.00 states per eV and atom. With one relaxation time, the current's spin polarisation is 100%, in favour of the majority spin.", "A plasma frequency under 0.2 eV may be mostly the k-mesh's noise.", "Its free electrons move almost only along one direction. Such a metal often opens a gap by a Peierls distortion, which needs a larger cell or less symmetry than the relaxation allows.", "In this method it has few carriers, whose number rests on a slight overlap of the bands, so these figures are only rough.", "The remaining notes are on the crystal's structure and ground state.", "The ground state's moments on uranium are the spins alone, without the orbital moments that spin–orbit coupling brings. The real moments on uranium, and their order, may be quite different, and in many such metals they vanish.", "The magnetic order is undecided, since the lowest states are too close to rank with confidence."]}, "run_times": {"this_property": ["r²SCAN+rVV10 single point with band energies, 8 runs (8 atoms, 320 k-points, spin-polarised): from 48 s (bands at 80 k-points) to 4.0 min (bands at 732 k-points) on 16 vCPUs (Intel Xeon), summing to 12 min.", "BoltzTraP2, band interpolation and Boltzmann transport, 4 runs (8 atoms, 3 bands): from 3 s (80 irreducible k-points) to 9 s (1,464 irreducible k-points) on 4 vCPUs (Intel Xeon), summing to 18 s.", "Together these used 3.1 vCPU-hours."]}}